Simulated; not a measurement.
{"formula": "TlLa5S8", "space_group": "I-4", "property": "refractive index and optical absorption", "method": {"name": "r²SCAN by independent particles, moved to HSE06's gap, without excitons, local fields, phonons or spin–orbit coupling", "program": "dft", "known_error": "In our tests on 54 crystals with direct gaps over 1.2 eV, it missed the refractive index measured below the gap by 3% on average, while Abbe numbers were about a quarter too high, and absorption near the edge was often only half the measured."}, "notes": ["If p, d or f levels of Tl form a band edge, spin–orbit coupling mixes them, which can brighten a weak or forbidden transition, though not one that parity forbids. r²SCAN misplaces the f levels of La, so the transitions from or to them are unreliable.", "The onsets share the error of HSE06's gap. In our tests on 150 semiconductors to which it gave 1 to 4 eV, HSE06 missed the measured gap by 0.3 eV on average, and was up to about 1 eV too narrow in ionic ones.", "Coordinates of k are in the reciprocal axes of the conventional cell.", "The remaining notes are on the crystal's structure and ground state.", "The gap in r²SCAN is typically 20 to 30% too narrow, by our tests."], "structure": {"cell": {"a": 8.886, "c": 8.743}, "sites": [["Tl", "2a", 0, 0, 0], ["La", "2c", 0, 0.5, 0.25], ["La", "8g", 0.1346, 0.2525, 0.6299], ["S", "8g", 0.0741, 0.1842, 0.3136], ["S", "8g", 0.0777, 0.3373, 0.9476]], "relaxed_in": "r²SCAN", "starting_structure": "a calculated one from the Materials Project"}, "values": {"refractive_index_at_long_wavelengths": 2.7, "electronic_permittivity": 7.29, "refractive_index_at_589_nm": 2.93, "refractive_index_at_589_nm_by_polarisation": {"across c": 2.94, "along c": 2.91}, "birefringence_at_long_wavelengths": 0.01, "birefringence_at_589_nm": 0.034, "abbe_number": null, "onset_of_direct_absorption_at_1_per_μm_eV": 2.67, "onset_above_band_gap_eV": 0.54, "onset_of_direct_absorption_at_10_per_μm_eV": 3.33, "direct_absorption_at_589_nm_per_μm": 0, "efficiency_of_an_ideal_solar_cell_0.5_μm_thick_by_direct_absorption_percent": 7.8}, "ground_state": {"method": "r²SCAN", "program": "dft", "energy_above_hull_meV_per_atom": 10, "magnetic_order": "none"}, "notes_on_the_results": {"notes": ["Every transition is moved up by 0.48 eV, which makes the least direct gap 2.55 eV, as in HSE06. The band gap in HSE06 is 2.13 eV, and without phonons nothing is absorbed between the two.", "The transition across r²SCAN's least direct gap, at the zone-boundary point k = (0.5, 0.5, 0), is weak: its Kane energy 2|p|²/m is 0.11 eV, as a mean over polarisations (0.09 across c and 0.15 along c). That is summed over the 2 transitions within about 0.03 eV of the lowest. The first transition at that point whose mean Kane energy is 1 eV or more lies 1.63 eV higher.", "The polarisations' onsets lie close together: their spread, from where one reaches 1 per μm to where all do, is 0.01 eV.", "Up to 10 eV, the mean ε₂, smoothed by 0.1 eV, has peaks of 11 at 4.9 eV and 11 at 6.0 eV.", "The mean index rises by 0.2555 from 656 to 486 nm, for an Abbe number of 7.6, which doesn't count, since the crystal absorbs at or near those wavelengths.", "Sunlight (AM1.5G) offers 12.0 mA/cm² above the band gap of 2.13 eV, of which a film 500 nm thick on a mirror, with no reflection at its front, absorbs 4.7 by direct transitions. With only the radiative loss of a perfect absorber with that gap, a film's efficiency would be 7.8%. With so indirect a gap a real film also absorbs with a phonon's help, as silicon does, and could be far more efficient."]}, "run_times": {"this_property": ["HSE06 single point with band energies (14 atoms, 3×3×3 k-mesh, bands at 3 k-points): 21 s on 16 vCPUs (AMD EPYC).", "r²SCAN single point with independent-particle optics (14 atoms, 4×4×4 k-mesh, 182 bands, k·p interpolation between the k-points): 2.2 min on 4 vCPUs (Intel Xeon).", "r²SCAN single point with independent-particle optics (14 atoms, 4×4×4 k-mesh, 1 k-point for the optics, 85 empty bands): 45 s on 4 vCPUs (Intel Xeon).", "Together these used 18 vCPU-minutes."]}}